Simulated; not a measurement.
{"formula": "Rb2LiCoH6", "space_group": "P-3m1", "property": "spin–orbit splittings at the band edges", "method": {"name": "r²SCAN with spin–orbit coupling", "program": "dft", "known_error": "In our tests on 11 semiconductors with no atom heavier than tellurium, r²SCAN's split-off energies were typically 5% under the measured ones (in Carrier and Wei, arXiv:cond-mat/0403409), while its gaps are usually too narrow, and its spin splittings have had only one test against measurement (Sakano et al., arXiv:1205.3005)."}, "notes": ["The bands, and so the gap, were made self-consistent with spin–orbit coupling, with no atom moved.", "The crystal has an inversion, which with time reversal keeps every level twofold, so no band's spins are split.", "The remaining notes are on the crystal's structure and ground state.", "The gap in r²SCAN is typically 20 to 30% too narrow, by our tests."], "structure": {"cell": {"a": 5.834, "c": 4.711}, "sites": [["Rb", "2d", "1/3", "2/3", 0.2555], ["Li", "1a", 0, 0, 0], ["Co", "1b", 0, 0, 0.5], ["H", "6i", 0.1261, 0.8739, 0.6907]], "relaxed_in": "r²SCAN", "starting_structure": "a calculated one, made by putting other elements into a structure from the Materials Project or the Crystallography Open Database and relaxing it with the learned potential PET-OMat"}, "values": {"r²SCAN_gap_without_the_coupling_eV": 2.7, "r²SCAN_gap_with_the_coupling_eV": 2.66, "valence_top_at": "Γ", "conduction_bottom_at": "L", "valence_spin_splitting_meV": 0, "valence_spin_splitting_coefficient_α_eV_Å": 0, "conduction_spin_splitting_meV": 0, "conduction_spin_splitting_coefficient_α_eV_Å": 0}, "ground_state": {"method": "r²SCAN", "program": "dft", "energy_above_hull_meV_per_atom": 0, "magnetic_order": "none"}, "notes_on_the_results": {"notes": ["Without the coupling, the valence edge at Γ has three levels within 228 meV. With it, the second pair of levels there lies 73 meV lower than the first, and the third 276 meV lower. The closest fit to one threefold level has a split-off energy of 98 meV, with the reverse of the coupling's sign in p orbitals. That doesn't count as a value, since unrelated levels can fit an energy so far under their spread by chance.", "Without the coupling, the conduction edge isn't a threefold level that lies clear of the other bands, so it gets no split-off energy."]}, "run_times": {"this_property": ["r²SCAN+SOC single point with band energies (10 atoms, 80 k-points, with a search for the band edges over many further k-points): 4 s on 16 vCPUs (AMD EPYC)."]}}